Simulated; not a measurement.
{"formula": "BaEu2(PO4)2", "space_group": "R-3m", "property": "refractive index and optical absorption", "method": {"name": "r²SCAN by independent particles, moved to HSE06's gap, without excitons, local fields, phonons or spin–orbit coupling", "program": "dft", "known_error": "We have no test on magnets, and in our tests on 54 other crystals with direct gaps over 1.2 eV, it missed the refractive index measured below the gap by 3% on average."}, "notes": ["The onsets share the error of HSE06's gap. In our tests on three rock-salt chalcogenides of divalent europium, HSE06's gap was 1 to 1.5 eV narrower than the measured one, and we have no test on its other compounds.", "Coordinates of k are in the reciprocal axes of the conventional cell.", "The remaining notes are on the crystal's structure and ground state.", "r²SCAN can make the volume of a compound of divalent Eu 5% too small.", "r²SCAN puts europium's filled 4f states too high, so the real gap may be much wider than r²SCAN's.", "r²SCAN can choose the wrong magnetic order, or give one to a crystal that really has none."], "caution": "Some of these results are doubtful; see the notes after them.", "structure": {"cell": {"a": 5.44, "c": 20.212}, "sites": [["Ba", "3a", 0, 0, 0], ["Eu", "6c", 0, 0, 0.2067], ["P", "6c", 0, 0, 0.41], ["O", "6c", 0, 0, 0.3339], ["O", "18h", 0.1542, 0.8458, 0.5635]], "relaxed_in": "r²SCAN", "starting_structure": "a calculated one from the Open Quantum Materials Database"}, "values": {"refractive_index_at_long_wavelengths": 1.79, "electronic_permittivity": 3.2, "refractive_index_at_589_nm": 1.82, "refractive_index_at_589_nm_by_polarisation": {"across c": 1.83, "along c": 1.8}, "birefringence_at_long_wavelengths": 0.017, "birefringence_at_589_nm": 0.024, "abbe_number": 33, "onset_of_direct_absorption_at_1_per_μm_eV": 3.79, "onset_above_band_gap_eV": 0.02, "onset_of_direct_absorption_at_10_per_μm_eV": 4.08, "direct_absorption_at_589_nm_per_μm": 0, "efficiency_of_an_ideal_solar_cell_0.5_μm_thick_by_direct_absorption_percent": 0.3}, "ground_state": {"method": "r²SCAN", "program": "dft", "energy_above_hull_meV_per_atom": 23, "magnetic_order": "ferromagnetic", "kind_of_order_is_decided_in_this_method": false}, "notes_on_the_results": {"notes": ["Every transition is moved up by 2.24 eV, which makes the least direct gap 3.77 eV, as in HSE06. That is also its band gap, to within 0.02 eV.", "The transition across r²SCAN's least direct gap, at a point near k = (0.06, 0, 1.49), is weak: its Kane energy 2|p|²/m is 0.05 eV, as a mean over polarisations (0.07 across c and 0.00 along c). Several states lie at each end, and the Kane energy is summed over those at one end. No transition at that point up to 3.0 eV higher has a mean Kane energy of 1 eV.", "Some polarisation reaches 1 per μm at 3.78 eV, and at 3.89 eV all of them do, a spread of 0.11 eV. By axis, it is first reached at 3.78 eV across c and 3.89 eV along c.", "Up to 11 eV, the mean ε₂, smoothed by 0.1 eV, has peaks of 1.3 at 4.6 eV and 0.88 at 5.6 eV.", "The shift exceeds the gap that it corrects, so the strength of the absorption near the edge is uncertain. Where that absorption is strong, the index is uncertain too, even at long wavelengths. In a magnet one shift for all transitions is crude, and those within an ion's own shell, which colour many such crystals, are missing. r²SCAN misplaces the f levels of Eu, so the transitions from or to them are unreliable.", "The remaining notes are on the crystal's structure and ground state.", "Going by its formulas, the lowest mixture of competing phases holds more trivalent Eu than the crystal does. r²SCAN binds that ion too weakly, and so puts the crystal too low against that mixture.", "The magnetic order is undecided, since the lowest states are too close to rank with confidence.", "The gap depends on the order: in r²SCAN and on the same k-points, another state, with opposed spins and no net moment, has a gap that is 0.12 eV wider."]}, "run_times": {"this_property": ["HSE06 single point with band energies (13 atoms, 49 k-points, bands at 6 k-points, spin-polarised): 38 s on 16 vCPUs (Intel Xeon).", "r²SCAN single point with independent-particle optics (13 atoms, 256 k-points, 126 bands, k·p interpolation between the k-points, spin-polarised): 2.1 min on 4 vCPUs (Intel Xeon).", "r²SCAN single point with independent-particle optics (13 atoms, 256 k-points, 1 k-point for the optics, 48 empty bands, spin-polarised): 97 s on 4 vCPUs (Intel Xeon).", "Together these used 25 vCPU-minutes."]}}